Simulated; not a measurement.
{"formula": "CaCo3(P2O7)2", "space_group": "P2_1/c", "property": "magnetic ground state among collinear orders", "method": {"name": "r²SCAN+U (U = 2.3 eV on Co)", "program": "dft", "known_error": "On oxides and halides with a U in our tests, it told rightly whether a magnet has a net moment or is an antiferromagnet in 158 of 184, missed measured ordered moments by 0.3 μB on average, and gave an order to 10 of 11 that really have none. Its competing phases and elements may have used one too. Put on one zero, their energies agreed within 0.13 meV per atom in nine of ten, but about one magnetic run in fifty ended in another state."}, "notes": ["The moments are spins alone, and a site's is that within a sphere whose radius is about 0.4 of its atom's shortest bond.", "A label such as Co1 counts that element's sites, in the structure's order.", "In our tests on oxides, the gap in r²SCAN with a U missed measured ones by 0.5 eV on average, and was about as often too wide as too narrow."], "caution": "Some of these results are doubtful; see the notes after them.", "structure": {"cell": {"a": 7.375, "b": 7.649, "c": 9.469, "beta": 111.85}, "sites": [["Ca", "2a", 0, 0, 0], ["Co", "2b", 0.5, 0, 0], ["Co", "4e", 0.3128, 0.1275, 0.4743], ["P", "4e", 0.0969, 0.0655, 0.7041], ["P", "4e", 0.3796, 0.7044, 0.1917], ["O", "4e", 0.1074, 0.5238, 0.804], ["O", "4e", 0.1194, 0.1925, 0.5893], ["O", "4e", 0.1743, 0.6219, 0.1759], ["O", "4e", 0.2236, 0.118, 0.8692], ["O", "4e", 0.3289, 0.6226, 0.6078], ["O", "4e", 0.4711, 0.5789, 0.1128], ["O", "4e", 0.4912, 0.713, 0.3629]], "relaxed_in": "r²SCAN+U (U = 2.3 eV on Co)", "starting_structure": "a calculated one from the Materials Project"}, "values": {"magnetic_order": "antiferromagnetic", "kind_of_order_is_decided_in_this_method": true, "net_moment_μB_per_formula_unit": 0.0, "site_moments_μB": {"Co1": [2.63, -2.63], "Co2": [2.64, -2.64], "O4": [0.04, -0.04], "O6": [0.04, -0.04], "O7": [0.05, -0.05]}, "list_of_orders": [{"order": "the ground state's order (spins opposed in none of the Co1–Co2 pairs at 3.14 Å, all at 4.75 Å and none of the Co2–Co2 pairs at 5.20 Å)", "energy_meV_per_magnetic_atom": -2.3}, {"order": "spins opposed in none of the Co1–Co2 pairs at 3.14 Å, all at 4.75 Å and all of the Co2–Co2 pairs at 5.20 Å", "energy_meV_per_magnetic_atom": -1.2}, {"order": "spins opposed in none of the Co1–Co2 pairs at 3.14 Å, none at 4.75 Å and all of the Co2–Co2 pairs at 5.20 Å", "energy_meV_per_magnetic_atom": -1.2}, {"order": "parallel spins", "energy_meV_per_magnetic_atom": 0}, {"order": "spins opposed in all of the Co1–Co2 pairs at 3.14 Å, all at 4.75 Å and none of the Co2–Co2 pairs at 5.20 Å", "energy_meV_per_magnetic_atom": 0.1}]}, "ground_state": {"method": "r²SCAN+U", "program": "dft", "energy_above_hull_meV_per_atom": 0}, "notes_on_the_results": {"notes": ["By their coarse meshes of k-points, the list's energies can be several meV off.", "Spins are parallel out to 3.27 Å, and opposed in all of the Co1–Co2 pairs at 4.75 Å and in none at 4.98 Å. The spins form alternating (001) layers, 4.4 Å apart.", "This is the lowest state found from 19 collinear starts. The list's distances and energies, per Co, are from rougher runs with fewer k-points, on the structure relaxed from parallel spins. With the full k-points, and relaxed only where that promised a gain, this state lies 2.3 meV per Co below parallel spins. Relaxing this order promised next to no gain, so its structure is the one to which the parallel start relaxed. The list leaves out further states, from −1.2 up.", "The electrons with a U may settle in several states, and this is the lowest that a search found in this cell."]}}